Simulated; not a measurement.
{"formula": "Ra3V2S8", "space_group": "R-3m", "property": "relaxed structure and formation energy", "method": {"name": "r²SCAN+rVV10", "program": "dft", "known_error": "On compounds with a large volume per atom in our tests, it missed measured formation enthalpies by 0.06 eV per atom and volumes by 1.7% on average."}, "notes": ["DFT took every step of the relaxation. No distortion of lower symmetry was looked for, except any that an order of spins or orbitals brings, so the crystal may be unstable against one.", "The values with spin–orbit coupling rest on a further run, with no atom moved. All the others leave it out.", "The hull is built from a list of measured and predicted phases of these elements, in the same method. Most of those were relaxed by a learned potential and then loosely by DFT, which in a few left the potential's cell as it was.", "In our tests the cohesive energies of 22 transition metals missed by 0.4 eV per atom on average, and a compound carries its elements' errors in proportion.", "A label such as Ra1 counts that element's sites, in the structure's order.", "The formation energy is relative to bcc Ra, bcc V and orthorhombic S₈.", "Our list of phases has no other structure of this formula, so none was compared.", "Nearly all the compounds of Ra from which the hull is built are copies of like elements' compounds, so a missing competing phase is likelier than usual.", "Radium has no stable isotope, so this crystal is radioactive.", "The gap in r²SCAN+rVV10 is typically 20 to 30% too narrow, by our tests."], "structure": {"cell": {"a": 6.753, "c": 26.734}, "sites": [["Ra", "3a", 0, 0, 0], ["Ra", "6c", 0, 0, 0.2101], ["V", "6c", 0, 0, 0.4083], ["S", "6c", 0, 0, 0.3286], ["S", "18h", 0.163, 0.837, 0.1039]], "relaxed_in": "r²SCAN+rVV10", "before_relaxation": {"source": "a guess, made by putting other elements into another crystal's structure, with its cell estimated from like compounds, by learned potentials and a fit to DFT's volumes", "space_group": "R-3m", "cell": {"a": 6.84, "c": 27.222}, "sites": [["Ra", "3a", 0, 0, 0], ["Ra", "6c", 0, 0, 0.2097], ["V", "6c", 0, 0, 0.4078], ["S", "6c", 0, 0, 0.3273], ["S", "18h", 0.162, 0.838, 0.1037]]}}, "values": {"formation_energy_eV_per_atom": -1.692, "energy_above_hull_meV_per_atom": 0, "cohesive_energy_eV_per_atom": 4.73, "band_gap_eV": 1.59, "gap_is_direct": false, "least_direct_gap_eV": 1.74, "density_g_per_cm3": 4.89, "volume_Å3_per_atom": 27.07, "magnetic_order": "none", "formation_energy_with_spin_orbit_eV_per_atom": -1.69, "band_gap_with_spin_orbit_eV": 1.58, "least_direct_gap_with_spin_orbit_eV": 1.74, "dimensions_of_bonding": 3, "is_polar": false, "nearest_neighbours_Å": {"V–S": 2.13, "Ra–S": 3.17}, "neighbours": {"Ra1": "12 S (6 at 3.37 and 6 at 3.90 Å)", "Ra2": "10 S (1 at 3.17 and 9 at 3.42 Å)", "V": "4 S (1 at 2.13 and 3 at 2.14 Å) [VS₄ tetrahedron]", "S1": "1 V at 2.13 Å and 4 Ra (1 at 3.17 and 3 at 3.90 Å)", "S2": "1 V at 2.14 Å and 4 Ra (1 at 3.37 and 3 at 3.42 Å)"}, "lowest_mixture_of_other_formulas": [{"formula": "RaVS3", "space_group": "Cmc2_1", "share_of_atoms": 0.577, "formation_energy_eV_per_atom": -1.666, "structure_is_by_analogy": true}, {"formula": "Ra2VS4", "space_group": "P2_1/m", "share_of_atoms": 0.269, "formation_energy_eV_per_atom": -1.846, "structure_is_by_analogy": true}, {"formula": "RaS3", "space_group": "P-42_1m", "share_of_atoms": 0.154, "formation_energy_eV_per_atom": -1.265, "structure_is_by_analogy": true}], "energy_above_that_mixture_meV_per_atom": -40}, "notes_on_the_results": {"notes": ["Through its 12 S, Ra1 shares faces with 8 Ra, and edges with 6 Ra and 6 V. Through its 10 S, Ra2 shares faces with 7 Ra, edges with 3 V, and corners with 6 Ra and 4 V. Through its 4 S, V shares edges with 6 Ra, and corners with 4 Ra.", "The relaxed crystal is itself among the listed phases, one built by analogy with a form of Ba₃V₂S₈.", "No moments survive from a start with parallel spins.", "The band gap is indirect, from Γ to the zone-boundary point k = (0.5, 0, 0.5). The least direct gap lies at a point near k = (0.31, 0, 1.31). Here k is in the reciprocal axes of the conventional cell."]}, "run_times": {"relaxation_and_ground_state": ["r²SCAN+rVV10 single point, 2 runs (13 atoms): 50 s (25 k-points) and 2.4 min (36 k-points, spin-polarised) on 4 vCPUs (Intel Xeon).", "r²SCAN+rVV10 single point (13 atoms, 196 k-points): 23 s on 16 vCPUs (Intel Xeon).", "r²SCAN+rVV10 relaxation (13 atoms, 36 k-points, 6 steps): 74 s on 16 vCPUs (Intel Xeon).", "r²SCAN+rVV10 single point with band energies, 2 runs (13 atoms, 36 k-points): 22 s (bands at 40 k-points) and 24 s (bands at 31 k-points) on 16 vCPUs (Intel Xeon).", "r²SCAN+rVV10 single point with band energies (13 atoms, 36 k-points, bands at 11 k-points): 59 s on 4 vCPUs (Intel Xeon).", "r²SCAN+rVV10+SOC single point with band energies (13 atoms, 25 k-points, bands at 9 k-points): 53 s on 16 vCPUs (Intel Xeon).", "Together these used 69 vCPU-minutes."]}}